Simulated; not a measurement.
{"formula": "La(HSO4)3", "space_group": "P6_3", "property": "spin–orbit splittings at the band edges", "method": {"name": "r²SCAN with spin–orbit coupling", "program": "dft", "known_error": "In our tests on 11 semiconductors with no atom heavier than tellurium, r²SCAN's split-off energies were typically 5% under the measured ones (in Carrier and Wei, arXiv:cond-mat/0403409), while its gaps are usually too narrow, and its spin splittings have had only one test against measurement (Sakano et al., arXiv:1205.3005)."}, "notes": ["The bands, and so the gap, were made self-consistent with spin–orbit coupling, with no atom moved.", "Coordinates of k are in the reciprocal axes of the conventional cell.", "The remaining notes are on the crystal's structure and ground state.", "The gap in r²SCAN is typically 20 to 30% too narrow, by our tests."], "structure": {"cell": {"a": 9.468, "c": 5.931}, "sites": [["La", "2b", "1/3", "2/3", 0.0015], ["H", "6c", 0.0803, 0.2447, 0.1306], ["S", "6c", 0.0946, 0.7002, 0.5061], ["O", "6c", 0.0081, 0.8049, 0.5192], ["O", "6c", 0.0294, 0.4708, 0.0039], ["O", "6c", 0.1861, 0.757, 0.2945], ["O", "6c", 0.2026, 0.7447, 0.6998]], "relaxed_in": "r²SCAN", "starting_structure": "a calculated one from the Materials Project"}, "values": {"r²SCAN_gap_without_the_coupling_eV": 5.2, "r²SCAN_gap_with_the_coupling_eV": 5.13, "valence_top_at": "K", "conduction_bottom_at": "near k = (0.17, 0, 0)", "valence_spin_splitting_meV": 0, "conduction_spin_splitting_meV": 2, "conduction_spin_splitting_coefficient_α_eV_Å": "under 0.05"}, "ground_state": {"method": "r²SCAN", "program": "dft", "energy_above_hull_meV_per_atom": 0, "magnetic_order": "none"}, "notes_on_the_results": {"notes": ["Without the coupling, neither edge is a threefold level that lies clear of the other bands, so no split-off energy is given.", "Spins at the valence edge: the band's two branches lie within 1 meV of each other. The edge is a valley away from the k-points at which time reversal makes them meet, so it has no linear coefficient.", "Spins at the conduction edge: the band's two branches lie 1.9 meV apart. The edge lies 0.128 Å⁻¹ from Γ, where time reversal makes them meet, and under 1 meV lower than the band there. Near Γ they have no splitting that is linear in k, or one with a coefficient under 0.05 eV Å. The fit gives about 0.008, which is too small to be resolved here."]}, "run_times": {"this_property": ["r²SCAN+SOC single point with band energies (38 atoms, 36 k-points, with a search for the band edges over many further k-points): 46 s on 16 vCPUs (AMD EPYC)."]}}